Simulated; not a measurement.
{"material": "amorphous Bi₅₈Nb₃₅Ti₇ oxide", "nominal_atomic_percent": {"Bi": 20.1, "Nb": 12.13, "O": 65.34, "Ti": 2.43}, "how_its_cells_were_made": "The learned potential PET-MAD-S 1.6 cooled 6 melts of about 100 atoms (starting temperature 3400 to 4100 K) at 74 to 90 K/ps, with its pressure corrected to DFT's, to 45% of their starting temperature, and then to 300 K in a few ps. VASP, in r²SCAN+rVV10 without spin, then relaxed each glass's atoms and volume at 0 K. Springs kept the hot anions from pairing. So fast a quench leaves more disorder than a real glass has, and the composition may really crystallise or unmix.", "cell": "Number 3 of 6. One cell's values scatter about the glass's.", "atoms_in_the_cell": {"Bi": 20, "Nb": 12, "O": 64, "Ti": 2}, "structure": {"method": "A learned potential's quench, last relaxed in r²SCAN+rVV10 by our DFT code.", "cubic_cell_side_angstrom": 11.509, "positions_angstrom": {"Bi": [[7.56, 4.28, 11.18], [9.36, 10.16, 7.83], [3.21, 5.6, 0.92], [1.64, 2.61, 2.62], [6.79, 11.4, 2.46], [8.96, 8.14, 3.26], [5.18, 8.4, 2.28], [6.49, 9.61, 5.58], [10.69, 6.36, 7.99], [5.51, 7.65, 9.19], [6.99, 5.38, 3.25], [1.96, 8.6, 11.13], [1.06, 5.56, 4.95], [6.49, 0.82, 9.71], [11.25, 5.66, 1.56], [8.92, 3.71, 6.19], [2.3, 1.03, 10.41], [2.71, 0.47, 6.49], [4.98, 4.14, 6.77], [0.78, 8.88, 4.3]], "Nb": [[9.44, 2.71, 2.59], [10.13, 1.76, 10.51], [4.72, 2.46, 0.82], [0.98, 2.97, 7.73], [1.46, 8.66, 7.74], [6.51, 1.18, 6.3], [10.91, 10.9, 1.03], [7.79, 9.28, 11.27], [2.81, 5.77, 9.01], [7.53, 6.8, 6.69], [9.59, 0.19, 4.45], [2.55, 10.78, 1.93]], "O": [[2.8, 10.79, 11.47], [7.76, 9.03, 1.74], [10.42, 10.64, 5.66], [5.83, 0.31, 4.41], [11.15, 4.32, 7.16], [4.52, 1.32, 10.75], [11.05, 3.4, 1.83], [9.71, 9.76, 0.14], [1.64, 4.81, 2.28], [7.35, 7.31, 4.45], [1.51, 9.59, 6.13], [4.84, 0.47, 6.89], [0.0, 0.29, 10.86], [6.91, 4.94, 6.15], [9.49, 3.54, 10.58], [8.13, 3.75, 1.62], [3.25, 8.81, 1.46], [5.69, 2.72, 5.13], [6.74, 2.45, 7.64], [2.47, 4.7, 10.43], [2.17, 9.98, 8.72], [11.04, 8.71, 8.14], [3.94, 0.43, 2.34], [3.09, 7.54, 7.27], [8.48, 6.37, 2.16], [2.28, 10.17, 3.69], [8.4, 1.33, 5.61], [0.36, 6.99, 6.37], [10.61, 1.7, 3.9], [0.59, 1.85, 6.41], [1.26, 6.96, 9.02], [9.8, 1.31, 0.87], [5.69, 7.49, 6.59], [3.13, 1.68, 4.78], [4.61, 8.49, 4.37], [8.33, 8.6, 6.63], [2.25, 7.26, 4.52], [6.52, 7.86, 11.13], [7.45, 6.59, 8.51], [2.69, 2.02, 8.02], [6.8, 10.86, 11.35], [9.04, 3.91, 4.09], [11.21, 6.41, 3.54], [4.19, 5.52, 5.32], [8.87, 0.89, 9.54], [2.25, 4.61, 7.6], [1.38, 6.82, 0.68], [8.17, 9.27, 9.43], [8.02, 10.28, 4.19], [5.96, 1.92, 2.16], [8.33, 1.18, 2.98], [9.24, 5.93, 6.31], [0.71, 9.58, 1.34], [10.23, 10.75, 2.81], [5.24, 6.35, 2.26], [7.24, 11.06, 7.12], [3.63, 7.21, 10.38], [2.65, 2.43, 0.64], [6.84, 2.33, 11.1], [4.76, 5.65, 8.65], [0.12, 2.4, 9.33], [1.08, 0.52, 1.82], [3.91, 3.15, 2.66], [5.13, 4.15, 0.32]], "Ti": [[4.66, 1.86, 3.82], [3.94, 7.27, 5.59]]}}, "density": {"method": "The volume that VASP's r²SCAN+rVV10 gave after the learned potential's quench.", "known_error": "It was 4% from the measured density (root mean square) in 45 oxide glasses and dense films.", "g_per_cm3": 6.99}, "thermal_conductivity": {"method": "Calculated by the harmonic theory of Allen and Feldman, in r²SCAN+rVV10 without spin, by our plane-wave PAW DFT code. That relaxed the cell's atoms again at its volume, to 0.003 eV/Å, and found its force constants by perturbation theory, at 500 eV and Γ. They were interpolated to 4×4×4 wavevectors, with the long-ranged forces of the Born charges. A mode's diffusivity sums its couplings to the others by the heat flux, and we gave that sum's delta function a Gaussian's standard deviation of 0.95 meV, which is four spacings of the lower half of the modes. The modes have Bose–Einstein statistics, and the structure is frozen at every temperature. Anharmonicity, the long free paths of sound waves, any electrons' heat and a film's interfaces are left out.", "known_error": "It usually reads low, and it failed its check on films. For about 55 bulk oxide glasses at room temperature, it gave a median 0.8 of the measured value, and 0.65 to 1.1 for eight in ten. About a quarter of those were measured as diffusivities, which we multiplied by our own heat capacities. For 19 oxide and nitride films the median was 0.8 too, but that range was 0.5 to 1.6, and it predicted the changes between one laboratory's films no better than assuming none. In–Zn and In–Ga–Zn oxides read 0.45 to 0.75, and no oxide of Hf or Zr could be checked. Other temperatures are nearly unchecked, and the cold values can be much lower still, as Si₃N₄'s was at 100 K.", "cautions": ["Some of these results are doubtful; see the notes after them."], "at_300_k_w_per_m_k": 0.587, "along_x_y_and_z_at_300_k_w_per_m_k": [0.631, 0.578, 0.553], "by_temperature_w_per_m_k": {"100 K": 0.299, "150 K": 0.406, "200 K": 0.487, "250 K": 0.545, "300 K": 0.587, "400 K": 0.64, "500 K": 0.67, "600 K": 0.687}, "notes_on_the_results": {"cautions": ["In this cell, some interpolated modes away from Γ are imaginary, and are left out."]}}, "dielectric_response": {"method": "Perturbation theory in r²SCAN+rVV10 by our DFT code, on a shifted 2×2×2 mesh, with the ions' part from the harmonic modes at Γ. One soft mode can dominate that part in a cell.", "known_error": "These weren't themselves checked against measurements. In 356 oxide cells both constants were a median 2% above those of a method in VASP, whose static constant erred by about 25% against measured oxides. That one was 1.6 to 1.8 times too high for five of nine films with much La or Zr, and only 0.4 to 0.6 of the four highest measured constants, those of Nb₂O₅, SrTa₂O₆, LaLuO₃ and a bismuth borate.", "electronic_dielectric_constant": 5.05, "static_dielectric_constant": 38.4, "mean_born_charges_e": {"Bi": 4.3, "Nb": 5.94, "O": -2.61, "Ti": 4.94}}, "run_times": ["r²SCAN+rVV10 relaxation, perturbation theory with a field and Allen–Feldman sums in our DFT code (98 atoms): 872 s on 16 vCPUs (AMD EPYC)."]}